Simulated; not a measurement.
{"formula": "Mn6Co5Pt", "space_group": "Immm", "property": "electric field gradients and quadrupole couplings", "method": {"name": "r²SCAN", "program": "dft", "known_error": "These runs use the DFT code's usual PAW data, as the ground state did."}, "notes": ["The gradients are for atoms at rest. Vzz is the tensor's principal value of largest size. A coupling is the size of eQVzz/h, for the isotope's tabulated quadrupole moment Q (Stone, IAEA, INDC(NDS)-0833, 2021). A site's number counts its element's sites in the structure's order.", "Spin–orbit coupling is left out, which can move the gradients at and beside Pt. In our tests it moved some heavy elements' by next to nothing, and Bi's in Bi₂Se₃ by over half.", "We haven't compared a gradient at Pt with measurement, so the known error doesn't cover it.", "The gradients are those of the magnetic state, whose order, uneven filling of the orbitals or slight distortion can give a site a gradient or an asymmetry that the structure's symmetry forbids. Where it makes a site's atoms differ, the largest is given. An NQR line leaves out the hyperfine field of that order, which would split it.", "The remaining notes are on the crystal's structure and ground state.", "r²SCAN puts the magnetic metals Cr, Fe and Co too low in energy beside many of their compounds, so one that has been made can seem unstable, most of all where that element is among its competing phases.", "r²SCAN can give a metal moments that are too large, or that the real one lacks, and can choose the wrong order.", "r²SCAN's large moments on Mn made several metals' volumes over 5% too large in our tests."], "caution": "Some of these results are doubtful; see the notes after them.", "values": {"sites": {"Mn1": {"Vzz_1e21_V_per_m2": 0.54, "asymmetry": 0.31, "isotope": "55Mn", "quadrupole_coupling_size_MHz": 4.29, "highest_NQR_line_MHz": 1.26}, "Mn2": {"Vzz_1e21_V_per_m2": 0.34, "asymmetry": 0.9, "isotope": "55Mn", "quadrupole_coupling_size_MHz": 2.74, "highest_NQR_line_MHz": 0.736}, "Co1": {"Vzz_1e21_V_per_m2": 2.02, "asymmetry": 0.24, "isotope": "59Co", "quadrupole_coupling_size_MHz": 20.5, "highest_NQR_line_MHz": 4.37}, "Co2": {"Vzz_1e21_V_per_m2": 0.42, "asymmetry": 0.47, "isotope": "59Co", "quadrupole_coupling_size_MHz": 4.24, "highest_NQR_line_MHz": 0.888}, "Co3": {"Vzz_1e21_V_per_m2": 0.71, "asymmetry": 0.92, "isotope": "59Co", "quadrupole_coupling_size_MHz": 7.25, "highest_NQR_line_MHz": 1.41}, "Pt": {"Vzz_1e21_V_per_m2": 2.41, "asymmetry": 0.37, "Vzz_axis": "along b"}}}, "structure": {"cell": {"a": 4.09, "b": 5.802, "c": 12.247}, "sites": [["Mn", "4g", 0, 0.2357, 0], ["Mn", "8l", 0, 0.257, 0.3283], ["Co", "2b", 0, 0.5, 0.5], ["Co", "4i", 0, 0, 0.1674], ["Co", "4j", 0.5, 0, 0.3349], ["Pt", "2c", 0.5, 0.5, 0]], "relaxed_in": "r²SCAN", "starting_structure": "a calculated one from the Alexandria database"}, "ground_state": {"method": "r²SCAN", "program": "dft", "energy_above_hull_meV_per_atom": 70, "magnetic_order": "ferromagnetic"}, "notes_on_the_results": {"notes": ["By Löwdin's projections in the DFT code, Pt's d orbitals hold 8.98 electrons, and dxy + dx²−y² − (dxz + dyz)/2 − dz² is +0.01, with z along the axis of Vzz. These counts move charge from anions to cations, so they compare only between sites with like neighbours, and to about 0.03 electron. A positive imbalance makes Vzz more positive, but uneven p orbitals, which aren't counted, often outweigh it.", "The gradient at Pt is what is left of large parts that cancel.", "At Mn1, Mn2, Co1, Co2 and Co3, a coarser mesh of k-points may change the gradient by up to a quarter, or by 0.04 × 10²¹ V/m² where it is small.", "Where the asymmetry is near 1, Vzz's sign and axis say little."]}, "run_times": {"this_property": ["r²SCAN single point with electric field gradients (12 atoms, 1,296 k-points, spin-polarised): 73 s on 16 vCPUs (Intel Xeon).", "r²SCAN single point with electric field gradients on a coarser k-mesh as a check (12 atoms, 576 k-points, spin-polarised): 2.1 min on 4 vCPUs (Intel Xeon).", "r²SCAN single point (12 atoms, 576 k-points, spin-polarised): 99 s on 16 vCPUs (Intel Xeon).", "Together these used 54 vCPU-minutes."]}}